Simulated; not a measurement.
{"material": "BeO with Zn on 33.3% of the cation sites, stress-free", "wanted": "its permittivity, stiffness and piezoelectric constants", "series": ["BeO with n Zn on cation sites, in a cell of 48 formula units, stress-free: the number n changes"], "method": "Plane-wave PAW DFT in our DFT code, at 0 K, in a neutral periodic cell of 48 formula units, Be32Zn16O48, with a smooth cutoff centred at 570 eV (510 in HSE06). Structures were searched with the learned potential PET-MAD, and relaxed on the forces of r²SCAN+rVV10. The cations are in one fixed quasi-random arrangement. The cell's a and c are relaxed, and it keeps its hexagonal shape. Values in r²SCAN, PBEsol, LDA and HSE06 are each relaxed again in that functional, on its own lattice. Gaps are between the last filled and the first empty level on four k-points that include Γ, after a search for lower electronic states. Optical permittivities and Born charges are by perturbation theory, on k-points that our DFT code refines. The ions' harmonic response, the stiffness and the Berry phases are by finite differences on the k-point (¼, ¼, ¼), and in HSE06 on those four points.", "definitions": "Permittivities are relative and at fixed strain, stiffnesses are at fixed field, and piezoelectric constants are the proper ones. All are those of one domain, with no part from moving walls, hopping defects or a change of phase. Axis 3 is c, from a cation to the anion that it bonds along c, and the tensors are averaged about it. d33f = e33/C33 and e31f = e31 − e33·C13/C33 are a clamped film's, kt² = e33²/(e33² + ε₀·ε33·C33), and the sound speed is the longitudinal one at open circuit. The effective polar frequency is that at which one vibration with all the Born charges' strength would give the ions' part of the permittivity. The shifts are means along axis 3, for a field or a strain along it, and linearity is tested only there. Coordinations are Hoppe's effective ones.", "known_errors": ["Mean errors of r²SCAN+rVV10 against measurements at room temperature, with marks that were set beforehand: undoped wurtzites' stiffness, 5% on 15 values (mark 10%); undoped wurtzites' piezoelectric constants, 17% on 6 values (mark 20%); undoped wurtzites' static permittivity, 8% on 5 values (mark 15%); d33 in wurtzite alloys other than AlScN, 57% on 4 values (mark 30%), which misses; their gain in d33, 37% on 6 changes with doping (mark 50%); wurtzites' optical permittivity, 12% on 11 values (mark 10%) and 37% on 5 changes with doping (mark 50%), which misses.", "Most alloys' measured values are films' or resonators', and laboratories differ by up to about half, so that error may not all be the method's. Strained films, GaN's piezoelectric constants and hosts other than AlN, GaN and ZnO weren't checked against measurements.", "Against denser k-meshes, in three alloys, the semilocal permittivities, stiffnesses and e33 moved by 0.2% at most, and the shears' e by under 2%.", "In 8 polar cells VASP, along our DFT code's patterns of shifts, differed on average by 12.6% in the ions' part of ε33, 1.2% in e33 and 0.3% in C33.", "In 12 nitride alloys, the standard deviation between two or three quasi-random arrangements was 0 to 8% in e33, 1 to 12% in d33f and 0 to 5% in ε33."], "phases": {"wurtzite": {"static_permittivity_33": {"r²SCAN+rVV10": 8.86, "r²SCAN": 9.02, "PBEsol": 9.21, "LDA": 8.68, "HSE06": 9.05}, "static_permittivity_11": {"r²SCAN+rVV10": 8.04, "r²SCAN": 8.15, "PBEsol": 8.35, "LDA": 7.92, "HSE06": 8.14}, "optical_permittivity_33": {"r²SCAN+rVV10": 3.42, "r²SCAN": 3.4, "PBEsol": 3.68, "LDA": 3.63, "HSE06": 3.3}, "optical_permittivity_11": {"r²SCAN+rVV10": 3.34, "r²SCAN": 3.33, "PBEsol": 3.59, "LDA": 3.54, "HSE06": 3.23}, "e33_C_per_m2": {"r²SCAN+rVV10": 0.68, "r²SCAN": 0.6, "PBEsol": 0.67, "LDA": 0.76, "HSE06": 0.54}, "e31_C_per_m2": {"r²SCAN+rVV10": -0.39, "r²SCAN": -0.36, "PBEsol": -0.39, "LDA": -0.44, "HSE06": -0.33}, "e15_C_per_m2": {"r²SCAN+rVV10": -0.25, "r²SCAN": -0.21, "PBEsol": -0.25, "LDA": -0.28, "HSE06": -0.19}, "d33_pm_per_V": {"r²SCAN+rVV10": 2.9, "r²SCAN": 2.7, "PBEsol": 3.1, "LDA": 3.2, "HSE06": 2.4}, "d31_pm_per_V": {"r²SCAN+rVV10": -1.6, "r²SCAN": -1.4, "PBEsol": -1.7, "LDA": -1.7, "HSE06": -1.3}, "d15_pm_per_V": {"r²SCAN+rVV10": -2.8, "r²SCAN": -2.4, "PBEsol": -3.0, "LDA": -3.2, "HSE06": -2.1}, "d33f_pm_per_V": {"r²SCAN+rVV10": 1.92, "r²SCAN": 1.73, "PBEsol": 1.98, "LDA": 2.08, "HSE06": 1.58}, "e31f_C_per_m2": {"r²SCAN+rVV10": -0.61, "r²SCAN": -0.55, "PBEsol": -0.61, "LDA": -0.68, "HSE06": -0.51}, "thickness_coupling_kt2_percent": {"r²SCAN+rVV10": 1.6, "r²SCAN": 1.3, "PBEsol": 1.6, "LDA": 2.0, "HSE06": 1.0}, "C33_GPa": {"r²SCAN+rVV10": 352, "r²SCAN": 346, "PBEsol": 337, "LDA": 365, "HSE06": 341}, "C11_GPa": {"r²SCAN+rVV10": 328, "r²SCAN": 324, "PBEsol": 312, "LDA": 335, "HSE06": 324}, "C12_GPa": {"r²SCAN+rVV10": 133, "r²SCAN": 129, "PBEsol": 127, "LDA": 138, "HSE06": 127}, "C13_GPa": {"r²SCAN+rVV10": 114, "r²SCAN": 112, "PBEsol": 109, "LDA": 119, "HSE06": 111}, "C44_GPa": {"r²SCAN+rVV10": 88, "r²SCAN": 89, "PBEsol": 83, "LDA": 88, "HSE06": 90}, "sound_speed_along_c_km_per_s": {"r²SCAN+rVV10": 9.02, "r²SCAN": 8.96, "PBEsol": 8.85, "LDA": 9.08, "HSE06": 8.87}, "gap_eV": {"r²SCAN+rVV10": 3.95, "r²SCAN": 3.97, "PBEsol": 3.3, "LDA": 3.49, "HSE06": 5.28}, "lattice_constants_A": {"r²SCAN+rVV10": [2.867, 4.649], "r²SCAN": [2.873, 4.658], "PBEsol": [2.871, 4.659], "LDA": [2.839, 4.612], "HSE06": [2.874, 4.651]}, "what_explains_them_in_r²SCAN+rVV10": {"c_over_a": 1.621, "mean_u": 0.3778, "least_and_most_buckling_of_a_column_A": [0.37, 0.71], "volume_per_cation_site_A3": 16.54, "density_g_per_cm3": 4.396, "by_element": {"Be": {"coordination": 3.9, "bond_A": 1.67, "bader_charge_e": 1.76, "born_charge_11_33_e": [1.88, 1.93], "shift_against_O_pm_per_MV_per_cm": 0.23, "shift_against_O_pm_per_percent_of_strain": 0.17}, "Zn": {"coordination": 4.0, "bond_A": 1.931, "bader_charge_e": 1.29, "born_charge_11_33_e": [1.94, 2.05], "shift_against_O_pm_per_MV_per_cm": 0.29, "shift_against_O_pm_per_percent_of_strain": 1.58}, "O": {"coordination": 3.4, "bond_A": 1.707, "bader_charge_e": -1.6, "born_charge_11_33_e": [-1.9, -1.97]}}, "largest_shear_stress_that_the_held_shape_leaves_GPa": 1.1, "effective_polar_frequency_11_33_per_cm": [567, 543], "ions'_part_of_the_permittivity_33": {"linear": 5.45, "between fields of ±1 MV/cm": 5.45}, "with_the_ions_clamped": {"e33_C_per_m2": -0.6, "C33_GPa": 439}, "ions'_part_of_e33_C_per_m2": {"linear": 1.28, "between strains of ±0.5%": 1.28}}}}, "changes": {"from": "BeO, stress-free", "the wurtzite phase's static permittivity along c": {"r²SCAN+rVV10": 1.43, "r²SCAN": 1.52, "PBEsol": 1.55, "LDA": 1.37, "HSE06": 1.6, "methods_agree_on_the_sign": "yes"}, "the wurtzite phase's e33, in C/m²": {"r²SCAN+rVV10": 0.4, "r²SCAN": 0.37, "PBEsol": 0.3, "LDA": 0.31, "HSE06": 0.29, "methods_agree_on_the_sign": "yes"}, "the wurtzite phase's d33 with its plane clamped, in pm/V": {"r²SCAN+rVV10": 1.36, "r²SCAN": 1.26, "PBEsol": 1.2, "LDA": 1.19, "HSE06": 1.07, "methods_agree_on_the_sign": "yes"}, "the wurtzite phase's thickness coupling kt², in %": {"r²SCAN+rVV10": 1.4, "r²SCAN": 1.1, "PBEsol": 1.2, "LDA": 1.4, "HSE06": 0.8, "methods_agree_on_the_sign": "yes"}, "the wurtzite phase's C33, in GPa": {"r²SCAN+rVV10": -154, "r²SCAN": -155, "PBEsol": -138, "LDA": -141, "HSE06": -161, "methods_agree_on_the_sign": "yes"}}, "r²SCAN+rVV10_structure_of_the_wurtzite_phase": {"cell_A": [[8.601, 0.0, 0.0], [0.0, 9.931, 0.0], [0.0, 0.0, 9.297]], "fractional_positions": {"Be": "0.9971 0.0130 0.9893; 0.1626 0.2445 0.9977; 0.9957 0.1578 0.2423; 0.9917 0.0112 0.4998; 0.1474 0.2558 0.5009; 0.9921 0.1702 0.7445; 0.1541 0.4124 0.7504; 0.9926 0.6803 0.2668; 0.1527 0.9295 0.2585; 0.9870 0.4977 0.5138; 0.9904 0.6707 0.7453; 0.1545 0.9208 0.7508; 0.3313 0.1680 0.2611; 0.5097 0.4065 0.2506; 0.5155 0.2506 0.4889; 0.3395 0.4925 0.0044; 0.5045 0.7433 0.9940; 0.5126 0.9210 0.2601; 0.5214 0.7523 0.5076; 0.5088 0.9081 0.7433; 0.8307 0.2454 0.9849; 0.6722 0.1600 0.2601; 0.6785 0.9973 0.5004; 0.8337 0.2488 0.5039; 0.6769 0.1612 0.7349; 0.8309 0.4155 0.7450; 0.6571 0.4974 0.9923; 0.8398 0.9244 0.2625; 0.6789 0.5013 0.5080; 0.8321 0.7501 0.5087; 0.6758 0.6692 0.7454; 0.8395 0.9229 0.7402", "Zn": "0.1582 0.4092 0.2478; 0.9931 0.4900 0.9917; 0.1563 0.7566 0.0077; 0.1614 0.7581 0.4978; 0.3374 0.9912 0.0123; 0.5060 0.2495 0.0090; 0.3417 0.0043 0.4916; 0.3278 0.1637 0.7383; 0.5055 0.4120 0.7436; 0.3412 0.6706 0.2418; 0.3359 0.4917 0.4924; 0.3336 0.6730 0.7553; 0.6673 0.9986 0.0032; 0.8335 0.4082 0.2554; 0.8264 0.7583 0.0015; 0.6676 0.6654 0.2542", "O": "0.9961 0.0030 0.1837; 0.1620 0.2258 0.1810; 0.9913 0.1712 0.4328; 0.1349 0.4127 0.4533; 0.9992 0.0096 0.6807; 0.1395 0.2568 0.6801; 0.9971 0.1748 0.9312; 0.1834 0.4030 0.9384; 0.9953 0.5330 0.1945; 0.1479 0.7686 0.2180; 0.9768 0.6565 0.4449; 0.1402 0.9408 0.4294; 0.9937 0.4999 0.6956; 0.1412 0.7628 0.7042; 0.9931 0.6645 0.9140; 0.1453 0.9349 0.9264; 0.3380 0.0021 0.2231; 0.5050 0.2408 0.2157; 0.3280 0.1971 0.4380; 0.5313 0.4112 0.4327; 0.3339 0.9709 0.6985; 0.5229 0.2339 0.6640; 0.3165 0.1720 0.9440; 0.4971 0.4312 0.9462; 0.3538 0.4815 0.1861; 0.5100 0.7802 0.1684; 0.3628 0.6821 0.4513; 0.5305 0.9073 0.4366; 0.3063 0.4878 0.6971; 0.5253 0.7541 0.6830; 0.3449 0.6554 0.9670; 0.5030 0.8917 0.9179; 0.6717 0.0023 0.2108; 0.8316 0.2285 0.1743; 0.6757 0.1631 0.4381; 0.8318 0.4129 0.4624; 0.6722 0.9982 0.6825; 0.8333 0.2485 0.6832; 0.6810 0.1717 0.9121; 0.8068 0.4037 0.9265; 0.6513 0.4883 0.1705; 0.8492 0.7706 0.2078; 0.6742 0.6639 0.4600; 0.8380 0.9195 0.4448; 0.6870 0.5110 0.6835; 0.8340 0.7561 0.6883; 0.6526 0.6551 0.9286; 0.8536 0.9333 0.9157"}}, "run_times": ["one phase's search with PET-MAD, and its r²SCAN+rVV10 relaxations in our DFT code, 2 runs (96 atoms): 211 to 278 s each on 8 vCPUs (Intel Xeon).", "r²SCAN+rVV10 relaxations and responses to fields and strains, for 1 phase, in our DFT code (96 atoms): 502 s on 16 vCPUs (AMD EPYC).", "the phases relaxed again in r²SCAN, in our DFT code, with steps from PET-MAD (96 atoms): 45 s on 8 vCPUs (AMD EPYC).", "r²SCAN relaxations and responses to fields and strains, for 1 phase, in our DFT code (96 atoms): 493 s on 16 vCPUs (Intel Xeon).", "the phases relaxed again in PBEsol, in our DFT code, with steps from PET-MAD (96 atoms): 34 s on 8 vCPUs (AMD EPYC).", "PBEsol relaxations and responses to fields and strains, for 1 phase, in our DFT code (96 atoms): 541 s on 16 vCPUs (Intel Xeon).", "the phases relaxed again in LDA, in our DFT code, with steps from PET-MAD (96 atoms): 32 s on 8 vCPUs (Intel Xeon).", "LDA relaxations and responses to fields and strains, for 1 phase, in our DFT code (96 atoms): 387 s on 16 vCPUs (Intel Xeon).", "HSE06 relaxations and responses to fields and strains, for 1 phase, in our DFT code (96 atoms): 100 s on one H100."]}